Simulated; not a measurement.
{"formula": "ZnInGaO4", "space_group": "R3m", "property": "point defect", "of": {"defect": "Nb on Ga's site"}, "method": {"name": "r²SCAN supercell at one k-point, searched from several starting structures in PBEsol, relaxed in VASP, given its energies by single points in our DFT code, corrected for its size, and set against HSE06's band edges, with VASP's changes of energy in a larger supercell of 175 atoms", "program": "VASP 6.6.1 for the supercells' structures, with our DFT code for their energies, our DFT code for the band edges and the permittivity, and pydefect 0.10.1 for the correction", "known_error": "Twenty-nine levels of Ti to Cu, nearly all in tetrahedral semiconductors, were 0.2 eV from measured ones on average, but both in gaps of over 3.5 eV were 0.8 too high; formation energies were 0.5 eV off for Schottky and Frenkel pairs, nearly all in halides, and a like calculation of neutral oxygen vacancies was 0.8 eV off; those tests had no larger supercell and no 4d or 5d guest. All those tests but the oxygen vacancies' had VASP's energies for the supercells, and not our DFT code's. The cells weren't relaxed again in our DFT code, which would usually change the energies only slightly. A capture's relaxation and emission peak are more sensitive to that."}, "notes": ["Charges from +2 to 0 were calculated, in a supercell of 63 atoms whose images lie 9.9 Å apart. There, at one mean-value k-point, away from Γ, VASP relaxed eleven defect structures with PBEsol, and then, with r²SCAN, the best at each charge that the defect held. A relaxation stops, often at its first step in the second functional, once it is predicted to gain under 4 meV more in the first or 8 meV in the second, and that gain is counted. One that runs out of steps may have up to 50 meV left. The size correction (after Kumagai and Oba) uses a static permittivity of 9.4 to 13.0 by axis.", "Where Nb has a partly filled d or f shell, its levels are less sure, since r²SCAN misplaces such a shell.", "Each charge's spin was chosen at a k-point that splits degenerate levels, and in PBEsol unless another came close there, so a higher one may be the true one. Only the nearest neighbours are listed, so longer bonds may be left out. HSE06 often makes so wide a gap too narrow, by a few tenths of an eV or, in the widest, by over 2 eV, so levels may lie further from one edge or both than is given, and one just inside the true gap may be missed. The edges' error also passes into the formation energies of charged states, and of those with a shallow or localised carrier.", "The remaining notes are on the crystal's structure and ground state.", "The gap of an oxide of Zn, Cd, In or tetravalent Sn in r²SCAN is often half the real one."], "caution": "Some of these results are doubtful; see the notes after them.", "structure": {"cell": {"a": 3.311, "c": 25.764}, "sites": [["Zn", "3a", 0, 0, 0], ["In", "3a", 0, 0, 0.2157], ["Ga", "3a", 0, 0, 0.4316], ["O", "3a", 0, 0, 0.0977], ["O", "3a", 0, 0, 0.3553], ["O", "3a", 0, 0, 0.5074], ["O", "3a", 0, 0, 0.9235]], "relaxed_in": "r²SCAN", "starting_structure": "a calculated one from the Materials Project"}, "values": {"host_band_gap_eV": 3.01, "stable_charges": [2, 1, 0], "further_charges_may_be_stable": true, "transition_levels": [{"charges": "+2/+1", "above_valence_band_eV": 2.76, "below_conduction_band_eV": 0.25, "kind": "electron localised at the defect"}, {"charges": "+1/0", "above_valence_band_eV": null, "below_conduction_band_eV": null}], "formation_energy_with_fermi_level_at_valence_band_top_eV": {"+2": -4.25, "+1": -1.5, "0": null}, "formation_energy_with_fermi_level_in_mid_gap_eV": -1.24, "growth_for_these_energies": {"favours_the_defect": "most", "chemical_potentials_from_elements_at_0_K_eV": {"Nb": -2.77, "Ga": -0.81}, "in_equilibrium_with": ["the phases into which the crystal would decompose, in its place", "solid In₂O₃ from the Materials Project", "solid ZnO from the Materials Project", "solid ZnGa₂O₄ from the Materials Project", "solid InO from Alexandria", "solid InNbO₄ from the Materials Project"]}, "unpaired_electrons": {"+2": 0, "+1": 1}}, "ground_state": {"method": "r²SCAN", "program": "our DFT code", "energy_above_hull_meV_per_atom": 22, "magnetic_order": "none"}, "notes_on_the_results": {"notes": ["Aligned by the mean electrostatic potential, HSE06's valence-band top lies 0.96 eV below r²SCAN's, and its conduction-band bottom 0.29 eV above r²SCAN's, whose gap is 1.76 eV with the supercell's settings. Unless it is said below, a deep level stays put while those edges move, so its depth changes by that edge's shift.", "The formation energies and levels are from single points in our DFT code with r²SCAN, at the same k-point, on the structures that VASP relaxed: the perfect cell's and the defect's at a charge of +2, and also as the trapped electron distorts it. The elements' energies are our DFT code's too, as the chemical potentials are. The structures, the spins, the orbitals that decide which states count, the band masses, the changes in the larger supercell and the relaxation that follows a capture are VASP's. So are r²SCAN's own gap and band edges above, and the energy by which the perfect crystal traps a carrier, which therefore compares only roughly with the energies here.", "With r²SCAN, VASP also relaxed the states that are stable or nearly so in a larger supercell, of 175 atoms whose images lie 12.8 Å apart, and corrected them likewise. That changed their energies by 0.00 eV at +2 and −0.03 eV at +1 with the electron trapped. The results include those changes, while the structures, the relaxation that follows a capture and any other state's energy are the first cell's. Counting from the valence-band top, the first cell alone gave (+2/+1) at 2.78 eV; (+1/0) not settled.", "At the level (+2/+1) the electron is localised on a single Nb (one with 5 O neighbours). Its energy is taken from the orbital that it fills, in the distorted cell with that orbital empty, since r²SCAN would spread it out, and moves with the conduction-band bottom from r²SCAN to HSE06. The level (+1/0) isn't given: a further electron may well be held like the one before it, but this method can't show how deeply. It isn't known whether the defect can turn negative.", "At a charge of +2, it has 5 O at 1.91 to 2.02 Å, where Ga had 5 O at 1.91 to 1.97 Å. At a charge of +1 the defect has the localised electron. 78% of its orbital is on one Nb. The Nb's 5 bonds to O, of 1.91 to 2.02 Å, change by between −0.01 and +0.07 Å.", "These energies put the crystal 22 meV per atom above its competing phases of other formulas, which is within the functional's error, so it is taken as level with them, which narrows the chemical potentials' range or fixes them.", "No figures are given for its capture of a hole at a charge of +1, since the larger supercell changed the energies of the two charges, but the atoms' relaxation between them was calculated only in the smaller one.", "These numbers aren't settled, and are only for information. With the Fermi level at the valence-band top, the formation energy came out at 1.49 eV or less at a charge of 0. A bound isn't a run's energy, but that of the next charge with a weakly bound carrier added.", "O₂ is taken as no richer than at 1000 K and 1 bar, and all else is at 0 K. With the Fermi level less than 2.13 eV above the valence-band top its energy is below zero, so it would form until it had pushed the Fermi level back.", "The functionals r²SCAN and DD-RSH-CAM agree that this defect can turn positive (a donor level), and that it is stable at a charge of +2, +1 and 0. A level counts here however deep it is, and needn't dope the crystal. Further charges may be stable in each. The defect has no settled list of charges in HSE06. The one level that can be compared is (+2/+1): r²SCAN and DD-RSH-CAM put it 92% and 85% of the way up their gaps, and differ by 7% of the gap. Levels that aren't settled in r²SCAN, HSE06 or DD-RSH-CAM are left out of this comparison, and the functionals may differ more on those. These results aren't independent: each hybrid starts from r²SCAN's structures and spins and tries no other charge, and r²SCAN takes HSE06's band edges. The programs differ too, since r²SCAN's energies are our DFT code's and a hybrid's are VASP's, which can account for part of any disagreement. In r²SCAN, the two programs put this defect's levels up to 0.14 eV apart, or 4.6% of the gap."]}, "run_times": {"this_property": ["Our DFT code, r²SCAN single point, 4 runs: from 4 s (7 atoms, 121 k-points) to 21 s (63 atoms, 1 k-point, charged cell) on 4 vCPUs, summing to 52 s.", "Our DFT code, HSE06 single point with band energies (7 atoms, 121 k-points, bands at 3 k-points): 31 s on 16 vCPUs (AMD EPYC).", "Our DFT code, r²SCAN single point with band energies, 2 runs (7 atoms, 432 k-points): 5 s (bands at 4 k-points) and 11 s (bands at 19 k-points) on 4 vCPUs.", "Our DFT code, r²SCAN DFPT Γ-point phonons, permittivity and Born charges with their ground state (7 atoms, 256 k-points, further k-points of its own for the field's response): 15 s on 16 vCPUs (AMD EPYC).", "pydefect, finite-size charge corrections, 12 runs: 2 to 3 s each on 4 vCPUs, summing to 26 s.", "Its runs, timed or not, include those on the perfect crystal, and any on an element, but not those behind its hull of competing phases."]}}